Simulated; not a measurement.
{"formula": "PdIn", "space_group": "Pm-3m", "property": "optical response and colour of a metal", "method": {"name": "r²SCAN", "program": "dft", "known_error": "In our tests on 21 metals, its reflectance near 633 nm missed the measured one by 4 percentage points in the median, but by 19 to 28 in copper, TiN and AuAl₂, and in an earlier test by 38 in VN."}, "notes": ["The spectrum is that of independent particles, without local fields or spin–orbit coupling. The free electrons' damping isn't calculated, but taken as 0.1 eV. The transitions between bands are smeared by 0.1 eV, and their lifetimes, which would smooth peaks and dips, are left out.", "A reflectance is a flat surface's at normal incidence, and the colour is that of its mirror reflection in daylight. They and ε are means over polarisations. The film is free-standing and has that mean ε, and the sunlight is AM1.5G. The sphere is far smaller than the wavelength, and a value for a range is a mean over photon energy. The dip is the lowest clear local minimum from 390 to 750 nm, and its place is only rough.", "The lowest plasmon is taken as the first energy at which ε₁ rises through zero with an ε₂ under 2, or under 5 if that zero is sharp. The strongest peak of energy loss can lie far higher. Over 8 eV ε₁ often grazes zero, so the plasmon can be many eV wide, and another zero could have counted. Its energy hasn't been tested against measurement.", "The remaining notes are on the crystal's structure and ground state.", "A real form can lie above another if it is made at high pressure or temperature. DFT can also misrank two forms, as r²SCAN puts rutile above anatase, and hcp Co above bcc."], "caution": "The crystal's structure or ground state is in some doubt; see the notes after the results.", "values": {"unscreened_plasma_energy_of_free_electrons_eV": 8.0, "lowest_plasmon_eV": 11.58, "interband_onset_eV": null, "reflectance_percent": {"450 nm": 42, "550 nm": 42, "633 nm": 48, "650 nm": 57}, "permittivity_at_633_nm": {"ε1": -3.1, "ε2": 5.2}, "dip_in_reflectance": {"wavelength_nm": 600, "reflectance_percent": 39}, "interband_ε2": {"0.5 eV": 5.2, "0.75 eV": 1.6, "1 eV": 0.91, "1.25 eV": 1.3, "1.5 eV": 2.3, "2 eV": 5.0, "3 eV": 8.7, "5 eV": 6.8}, "plasmonic_quality_−ε1/ε2_at_633_nm": 0.58, "colour_CIELAB": {"L*": 71, "a*": 1, "b*": 0, "C*": 1}, "sunlight_absorbed_by_an_opaque_piece_percent": 30, "daylight_through_a_10_nm_film_percent": 45, "absorption_of_a_small_sphere_in_water_um2_per_um3": {"400 to 700 nm": 29, "700 to 1350 nm": 3.7}, "mean_interband_ε2_from_800_to_2500_nm": 1.7}, "structure": {"cell": {"a": 3.267}, "sites": [["Pd", "1a", 0, 0, 0], ["In", "1b", 0.5, 0.5, 0.5]], "relaxed_in": "r²SCAN", "starting_structure": "a calculated one from the Materials Project"}, "ground_state": {"method": "r²SCAN", "program": "dft", "energy_above_hull_meV_per_atom": 6, "magnetic_order": "none"}, "notes_on_the_results": {"notes": ["The mean ε₁ first rises through zero at 3.74 eV, but with an ε₂ of 6.5 that is too damped to count as a plasmon. The lowest zero that is sharp, or has little loss, is the plasmon at 11.58 eV.", "Up to 8 eV, the mean ε₂ of the transitions between bands has local peaks of 9.4 at 2.4 eV and 8.5 at 5.5 eV. It is already over 1 at 0.3 eV, the lowest energy that is looked at, so no onset is given. But it falls under 1 higher up. Counting only energies below 5 eV, it stays there longest from 0.93 eV, and that stretch ends at 1.16 eV. A clear window, in which it stays under 1 just above the plasmon, is looked for only where the plasmon lies under 5 eV.", "Between 0.5 and 5 eV, a small sphere of it in water absorbs with its most prominent peak at 1.92 eV, where its cross-section for each volume is 42 μm² per μm³ and ε is −4.0 + 4.8i. By 5 eV that cross-section has risen further, to 54. The sphere's plasmon needs ε₁ near −3.5 and a small ε₂.", "The remaining notes are on the crystal's structure and ground state.", "Another structure of this formula, one built by analogy with a form of PdAl, in space group P2_13, lies 6 meV per atom below the crystal."]}, "run_times": {"this_property": ["r²SCAN single point with independent-particle optics (2 atoms, 13×13×13 k-mesh, 17 empty bands): 12 s on 4 vCPUs (Intel Xeon 6975P-C)."]}}